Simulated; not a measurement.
{"formula": "SrGaAl", "space_group": "P-6m2", "property": "surface energy and work function", "of": {"face": "(0 0 0 1)", "termination": "half a plane of Sr, with GaAl at 2.42 Å beneath it as cut"}, "method": {"name": "r²SCAN on a slab", "program": "dft", "known_error": "In our r²SCAN tests, work functions were 0.2 eV too low on average and up to 0.7 (37 faces of 16 crystals), and five elements' mean surface energies within 21% of measurement; compounds' are untested."}, "notes": ["The surface stress is rough: in our test on one face of a metal, it went from 0.8 to 1.9 N/m with the mesh and the thickness.", "The cut leaves half of one plane on each side, and a face that ends in a whole plane can have very different values.", "The cut breaks 18.1 Sr–Al (3.50 Å) and 18.1 Sr–Ga (3.50 Å) bonds per nm², for the two new faces together.", "The slab is bare and stoichiometric. A learned potential (PET-OMat) chose its cut and starting positions, from which r²SCAN relaxed it. A reconstruction may have been missed, and no other thickness was tried."], "structure": {"cell": {"a": 4.379, "c": 4.838}, "sites": [["Sr", "1a", 0, 0, 0], ["Ga", "1d", "1/3", "2/3", 0.5], ["Al", "1f", "2/3", "1/3", 0.5]], "relaxed_in": "r²SCAN", "starting_structure": "a calculated one from the Materials Project", "slab": {"atoms": 18, "thickness_A": 14.5, "surface_cell": {"a": 4.38, "b": 7.58, "gamma": 90.0}}}, "values": {"surface_energy_J_per_m2": 0.96, "work_function_eV": 1.68, "tensile_surface_stress_averaged_over_directions_N_per_m": -0.7, "outer_atoms_move_out_from_slab_middle_A": {"Sr": -0.49}}, "ground_state": {"method": "r²SCAN", "program": "dft", "energy_above_hull_meV_per_atom": 0, "magnetic_order": "none"}, "notes_on_the_results": {"notes": ["Another cut of this face gives 1.01 J/m², as the mean of its two sides."]}, "run_times": {"this_property": ["The learned potential PET-OMat, first guess at the structure, which DFT may not use (3 atoms): 9 s on 4 vCPUs (AMD EPYC).", "The learned potential PET-OMat, screening and relaxations of candidate slabs, 3 runs (at most 112 atoms): from 31 s (1 face) to 2.2 min (12 faces) on 16 vCPUs (AMD EPYC), summing to 3.3 min.", "r²SCAN relaxation in a fixed cell, 5 runs (cell with vacuum): from 12 s (9 atoms, 81 k-points, 5 steps) to 1.8 min (24 atoms, 36 k-points, 8 steps) on 16 vCPUs (Intel Xeon), summing to 4.1 min.", "r²SCAN single point, 5 runs: from 9 s (3 atoms, 2,366 k-points) to 77 s (3 atoms, 3,718 k-points) on 4 vCPUs (AMD EPYC), summing to 3.5 min.", "r²SCAN single point, 5 runs: from 8 s (6 atoms, 1,456 k-points) to 74 s (24 atoms, 78 k-points, cell with vacuum) on 16 vCPUs, summing to 3.7 min.", "Together these used 3.2 vCPU-hours.", "These runs were for 5 cuts of its faces together."]}}